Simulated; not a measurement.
{"formula": "LiUI4", "space_group": "C2/m", "property": "band gap", "method": {"name": "HSE06, without phonons or spin–orbit coupling", "program": "dft", "known_error": "We have no test on such magnets, and in our tests on four magnetic dioxides of actinides HSE06 missed the measured gap by 0.3 eV on average."}, "notes": ["Whether the gap is direct is judged in the zone of the magnetic cell, which is twice as large as the crystal's primitive cell and folds its bands.", "Spin–orbit coupling, which is left out, splits a partly filled f shell, and may change this gap markedly.", "The remaining notes are on the crystal's structure and ground state.", "A partly filled 5f shell has several states in r²SCAN, and a calculation can end in one that is up to 0.1 eV per atom above the lowest, with another gap and another ranking of the magnetic orders.", "The ground state's moments on uranium are the spins alone, without the orbital moments that spin–orbit coupling brings. The real moments on uranium, and their order, may be quite different, or they may vanish.", "r²SCAN puts the filled 5f levels of uranium too high and the empty ones too low, so the real gap may be much wider than r²SCAN's, as it was by 1.5 to 2 eV in our tests of three dioxides.", "r²SCAN+rVV10 can choose the wrong magnetic order, or give one to a crystal that really has none."], "structure": {"cell": {"a": 14.215, "b": 4.433, "c": 7.514, "beta": 99.61}, "sites": [["Li", "2a", 0, 0, 0], ["U", "2d", 0, 0.5, 0.5], ["I", "4i", 0.1309, 0, 0.3684], ["I", "4i", 0.3792, 0, 0.1187]], "relaxed_in": "r²SCAN+rVV10", "starting_structure": "a calculated one from the Alexandria database"}, "values": {"band_gap_eV": 2.06, "gap_type": "direct", "least_direct_gap_eV": 2.06, "band_gap_with_spin_orbit_eV": null}, "ground_state": {"method": "r²SCAN+rVV10", "program": "dft", "energy_above_hull_meV_per_atom": 50, "band_gap_eV": 0.96, "band_gap_with_spin_orbit_eV": 0.74, "magnetic_order": "antiferromagnetic"}, "notes_on_the_results": {"notes": ["HSE06 with spin–orbit coupling isn't set up here for magnets. The change that the coupling makes in r²SCAN+rVV10 would leave a gap of 1.83 eV, but what it does to this partly filled shell there needn't hold in HSE06."]}, "run_times": {"this_property": ["HSE06 single point with band energies, 2 runs (12 atoms, 18 k-points, bands at 8 k-points, spin-polarised): 18 to 23 min each on 16 vCPUs.", "PBEsol+U single point, 2 runs (12 atoms, 8 k-points, spin-polarised): 14 s to 4.4 min each on 4 vCPUs (Intel Xeon).", "PBEsol+U search for the lowest filling of the orbitals (12 atoms, 8 k-points, spin-polarised, light settings): 4.4 min on 4 vCPUs (Intel Xeon).", "Together these used 11 vCPU-hours."]}}